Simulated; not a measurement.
{"fragment": "CH3C(CH)(CH3)NH2", "formula": "C4H9N", "face": "W(110)", "about": "Part of a network of reactions for the thermal atomic layer deposition of W on itself. The slab was cut from the crystal at rev-vdW-DF2's lattice (a = 3.172 Å), and is 6.7 Å thick, with its lowest 50% of atoms held. In rev-vdW-DF2's tests of this slab with Cl, CO and an adatom, a finer k-mesh than the energies' moved an energy of adsorption by up to 0.04 eV (2.1%), a wider cell (where the site was the same) by 0.010 eV (0.5%), and more held layers by 0.02 eV (0.8%), where the percentages are of those energies' mean size.", "method": "Plane-wave PAW DFT. rev-vdW-DF2 made the structures and vibrations, from starts that learned potentials proposed, and r²SCAN+rVV10, optB88-vdW and RPBE are single points on those structures. optB88-vdW is close kin to rev-vdW-DF2, so their agreement shows little, and RPBE has no dispersion, so it binds large fragments too weakly. A star marks what is adsorbed. Each fragment is alone in its cell on a clean face, where a film that grows is crowded and rough. Energies are electronic, with no zero-point energy unless they say so. The slab is W64, with its lowest 32 atoms held, in a cell of 1.14 nm² by 25 Å, with a dipole correction. Its k-mesh is 3×3 for structures and 3×3 for energies, which are extrapolated from a Gaussian smearing of 0.2 eV. Each energy had a search for lower electronic states. rev-vdW-DF2's also tested for a magnet, and the other methods have spin only where it found one. Free molecules and solids were relaxed in rev-vdW-DF2 too, in cells and meshes of their own, and each method has one cutoff for them and the slab. Atoms count as bonded within 1.22 times the sum of their covalent radii plus 0.1 Å, and hollows of different stacking aren't told apart. Wavenumbers are with the slab held still, so by the reduced mass the stretch of a bond to one of its atoms is too low, by up to about half where that atom is much the lighter.", "search": "The learned potential PET-MAD relaxed 112 starts, which were made by docking it at random sites. It then tried 96 changes to the lowest. Another learned potential relaxed 144 more starts. DFT relaxed 3 of the proposed structures.", "known_errors": ["Against 9 binding energies of H, O and small molecules on Ru, Rh and Ir, derived from measurements, the mean absolute error was 0.33 eV (29% of the mean size) in rev-vdW-DF2, 0.49 (43%) in r²SCAN+rVV10, 0.33 (29%) in optB88-vdW and 0.29 (25%) in RPBE. In rev-vdW-DF2, all of them were too strong. RPBE's error is mostly that of NH₃ and two alkanes, which it binds too weakly or not at all. In rev-vdW-DF2, 7 differences between them of over 0.2 eV (0.61 on average) were 25% off, and 100% had the right sign. So rev-vdW-DF2 missed our pass mark (0.2 eV and 25%, with differences under 50% off and 85% right in sign). Trends between faces are barely tested. No measured case had a halogen, a precursor or a large ligand, or was on Mo or a compound.", "A random 75 early fragments were searched again, about three times as hard and from another seed. In rev-vdW-DF2 that found a state over 0.1 eV lower (3% of a mean formation energy) in 6 of them, by at most 0.8 eV. The larger ones among them had had about 50 to 65 starts on PET-MAD, where later ones have 112."], "first_starts_that_became_something_else_on_PET-MAD": {"cyclo[C(CH3)(NH2)CH2CH2]*": 2}, "formation_energy_eV": {"reaction": "4 CH4(g) + NH3(g) → CH3C(CH)(CH3)NH2* + 5 H2(g)", "rev-vdW-DF2": 1.25, "r²SCAN+rVV10": 1.38, "optB88-vdW": 1.31, "RPBE": 3.16, "range": "1.91 eV, 108% of their mean size (0.13 eV without RPBE)", "signs": "agree"}, "in_rev-vdW-DF2": {"bonded": "C to 3 W; H to 1 W; N to 1 W", "bonds_to_the_slab_Å": {"C1–W(s)": [2.22, 2.22, 2.28], "H2–W(s)": [1.97], "N12–W(s)": [2.27]}, "own_bonds_Å": {"C1–H2": 1.18, "C1–C3": 1.55, "C3–C4": 1.53, "C3–C8": 1.53, "C3–N12": 1.52}, "bader_charge_e": -0.77, "bader_charges_e": {"C1": -0.77, "C3": 0.32, "C4": 0.01, "C8": 0.01, "N12": -1.03}, "work_function_eV": {"clean": 5.02, "with_it": 4.02}, "d_band_centre_of_the_bonded_atoms_when_clean_eV": 0.0, "largest_move_of_a_slab_atom_Å": 0.15, "wavenumbers_cm-1": "62 98 122 209 227 257 263 309 371 405 460 527 557 557 636 759 877 908 934 982 1024 1041 1133 1174 1253 1345 1366 1420 1427 1429 1443 1454 1559 2117 2918 2921 2986 2988 3008 3013 3327 3397", "poses_and_their_eV_above_it_on_the_structures_mesh": [["C to 3 W; H to 1 W; N to 1 W", 0.0], ["C to 3 W; H to 1 W; N to 1 W", 0.39]], "structure_Å": "C1 0.00 0.00 1.44; H2 -0.90 0.63 1.89; C3 0.67 -0.47 2.75; C4 -0.28 -1.34 3.59; H5 0.19 -1.65 4.54; H6 -1.20 -0.77 3.83; H7 -0.59 -2.24 3.03; C8 1.17 0.71 3.59; H9 1.92 1.30 3.02; H10 1.62 0.37 4.53; H11 0.33 1.38 3.83; N12 1.87 -1.32 2.36; H13 1.77 -2.27 2.75; H14 2.73 -0.92 2.75; W(s) 1.32 1.05 0.01; W(s) -1.47 1.04 0.06; W(s) -0.54 -1.60 0.00; W(s) 2.27 -1.60 0.14"}, "run_times": ["a search for a fragment's poses with the learned potential PET-MAD (78 atoms): 397 s on 16 vCPUs (AMD EPYC).", "relaxations with a learned potential, and not DFT (78 atoms): 19 s on one shared H100.", "rev-vdW-DF2 relaxation of a slab, 4 runs (64 to 78 atoms): 78 to 545 s each on 16 vCPUs (Intel Xeon).", "rev-vdW-DF2 single point on a slab, with a search for lower electronic states, 3 runs (64 to 78 atoms): 122 to 599 s each on 16 vCPUs (AMD EPYC, Intel Xeon).", "r²SCAN+rVV10 single point on a slab, with a search for lower electronic states, 2 runs (64 to 78 atoms): 151 to 337 s each on 16 vCPUs (AMD EPYC, Intel Xeon).", "optB88-vdW single point on a slab, with a search for lower electronic states, 2 runs (64 to 78 atoms): 45 to 69 s each on 16 vCPUs (AMD EPYC).", "RPBE single point on a slab, with a search for lower electronic states, 2 runs (64 to 78 atoms): 29 to 53 s each on 16 vCPUs (AMD EPYC).", "rev-vdW-DF2 force constants of an adsorbate by finite differences in the DFT code, 3 runs (78 atoms): 1,034 to 2,462 s each on 16 vCPUs (AMD EPYC, Intel Xeon)."]}